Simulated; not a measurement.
{"property": "capture of carriers at a defect's level", "host": "4H-SiC", "formula": "SiC", "space_group": "P6_3mc", "defect": "Be on a site of Si next to Ge on a site of Si", "symbol": "Be_Si–Ge_Si", "level": "(0/-1)", "lies_on": "the hexagonal site of Si and the hexagonal site of Si", "series": ["Capture at the levels of Be_Si–Ge_Si in 4H-SiC", "Capture at the (0/-1) level of Be_Si in 4H-SiC, alone and with a neighbouring defect", "Capture at the (0/-1) level of Ge_Si in 4H-SiC, alone and with a neighbouring defect"], "method": "Every value is calculated by DFT, and not measured, in our plane-wave PAW DFT code. Each is under its method's name: the screened hybrid HSE06; DD-r²SCAN, which is r²SCAN with a share of 1/ε∞ = 0.151 of unscreened exact exchange; the middle-range hybrid HISS; or plain r²SCAN, whose gap is too narrow. The cell has 160 sites, on r²SCAN's lattice, with a shifted 2×2×2 k-mesh and smooth cutoffs centred on 390 eV (HSE06, DD-r²SCAN, HISS and r²SCAN). Each charge's start came from a search of many sites, shapes and spins in r²SCAN and HSE06, on an earlier build. HSE06 relaxed those starts. To find two states that a downhill path joins, one charge's structure is then given the other charge and relaxed. Each method relaxed both states at those spins, and followed each along the line through the minima, with closed shells kept unpolarised. Lower electronic states were searched for at both minima's structures, and not at the other points. The points take a looser SCF tolerance than the default, which moved a test's energy by under 0.2 meV. Where the carrier leaves its orbital on the defect, the difference of the two curves is extended as a straight line. Levels have Kumagai and Oba's correction (Phys. Rev. B 89, 195205), and count from that method's own band edges. The ions beyond the cell are added, as a second vibration that a point charge displaces, to the relaxation energies, Huang–Rhys factors, light, barriers and cross-sections. Cross-sections follow Alkauskas, Yan and Van de Walle (Phys. Rev. B 90, 075202), on each method's anharmonic curves. All take HSE06's electron–phonon coupling with the bands within 26 meV of the edge, uncorrected for the cell's charge, and a point charge's Sommerfeld factor at HSE06's harmonic mean mass. That analysis is by our own code. There is no spin–orbit coupling, dispersion term, vibrational entropy or narrowing of the gap by vibrations.", "lab_check": {"result": "This kind missed most of the marks that were set before it was compared with measurements. Only its levels passed. The figures are HSE06's, mostly for Si, Ge and GaN, and no gate oxide or silicon nitride was checked.", "levels": "Passed in HSE06 and DD-r²SCAN, and missed in the other two. 55 of 57 were found, and missed by 0.13 eV on average (10% of the gap), and by up to 0.67. DD-r²SCAN's missed by 0.13, HISS's by 0.18 and r²SCAN's by 0.28. Differences within a host missed by 0.14 eV, which is 90% of their mean size, though those over 0.2 eV had the right sign in 93% of pairs. The only three in oxides (Ga₂O₃ and ZnO) were all about 0.4 eV too shallow (34 to 71% of their depth). HSE06's gaps of GaN and AlN are 8% too narrow, and the other hybrids' 5 to 16% too wide. Oxides' gaps may be further off.", "relaxation_energies": "Missed. 20 were too large by 0.17 eV on average (53% of the measured mean), as an offset and not a factor, and the other hybrids' were larger still. In GaN about 0.07 eV of that comes from how the measured ones are defined. Changes within a host were good to 28%, and those over 0.1 eV had the right sign in 96% of pairs. Ten phonon energies were 37% too low, largely as they leave out the ions beyond the cell.", "light": "Missed. All 16 energies were too low, by 0.45 eV on average (17%; DD-r²SCAN's missed by 12% and HISS's by 11%) and by up to 1.3 in ZnO, though changes over 0.2 eV within a host all had the right sign. Ten widths in GaN were within 11% on average, but their order was unreliable.", "cross_sections": "Missed badly. 30 of 44 got a value. The 16 that release under three times their relaxation energy were off by a median factor of 10, and by up to 10⁵. The other 14 were off by a median factor of about 6,000, and by up to 10¹⁰ or more, nearly all too low, as were all 7 at attractive centres.", "barriers": "Missed. The cross-sections' own had a value for only 11, which missed by 0.02 eV on average, or as much as their size. Of the 16 classical barriers on the curves, 8 were under 0.1 eV, and the rest were 0.12 to 2.3 eV. So a high barrier or a small cross-section here doesn't show that the real capture is slow."}, "known_error": "A random sample, of 69 levels of 25 defects, was repeated in HSE06 in a cell about twice as large, at one k-point. In gaps over 2 eV the levels moved by 0.3% of the gap on average, the relaxation energies by 1.5% of their mean and the barriers by 5% of theirs. In narrower gaps those were 1.3%, 7% and 27%, the last mostly in a few cases. Cross-sections typically moved under twofold, but at worst by over 10⁵ (in Ge). By the later, fuller set of those repeats, about one in nine distances between the minima, and one in seven Huang–Rhys factors, moved by 10% or more. Searching 26 crossings in all coordinates changed their barriers by about 20% of their mean, and lowered 5 by over 0.1 eV. In a small cell, VASP's HSE06 repeated 172 sums of the two relaxation energies to 0.3% of their mean in the wider gaps, and to 0.5% in the narrower. In one more it ended in another electronic state, and was 55% higher. A barrier that rests on an extended curve is rough. Searching 61 defects again, with three times the random moves, found a lower state at 7 of their 183 stable charges (4%).", "definitions": "Q is the mass-weighted distance along the straight line from the higher charge's minimum (x = 0) to the lower's (x = 1). A charge's relaxation energy is its energy at the other's structure above its own minimum. Its phonon energy is from the cell's curvature along Q about that minimum, and its Huang–Rhys factor counts the phonons in its relaxation. A barrier on the curves is the least classical energy at which the two states meet, with the carrier at its band's edge. Tunnelling or a crossing off the line can make a real activation energy far lower, and a repulsive centre's field adds to it. Marcus's is (released − λ)²/4λ, for the mean relaxation energy λ, where the two are within twofold. A capture is inverted if it releases more than the final charge's relaxation energy. Light's energies are vertical ones, between the level and that band's edge. They're given where they lie in the gap and both charges keep the carrier on the defect, and don't show that it glows. A width is at half height, for a Gaussian. It takes one vibration along the line for all those in the cell, and so is narrower than they would give wherever soft and stiff ones both take part. A cross-section is for direct capture by many phonons alone, into one final structure, and is the coefficient over √(3kT/m), with the density-of-states mass. It leaves out capture through excited or hydrogen-like states, other vibrations, Auger capture and light, so a real one can be far larger. The carrier is taken to be in its band, though many oxides trap holes by themselves. A host's atom between the sites, with an empty site beside it, has sometimes just swung aside by about 1 Å, with its bonds whole. A small v is a vacancy.", "notes_with_values_in_HSE06_unless_they_name_another_method": ["Some of these results are doubtful; see the notes after them."], "band_gap_eV": {"HSE06": 3.14, "DD-r²SCAN": 3.5, "HISS": 3.68, "r²SCAN": 2.61}, "level_above_valence_band_eV": {"HSE06": 0.36, "DD-r²SCAN": 0.5, "HISS": 0.58, "r²SCAN": 0.17}, "distance_between_the_minima_u½Å": {"HSE06": 0.95, "DD-r²SCAN": 1.03, "HISS": 1.18, "r²SCAN": 0.27}, "longest_move_of_an_atom_Å": {"HSE06": 0.18, "DD-r²SCAN": 0.2, "HISS": 0.23, "r²SCAN": 0.03}, "part_of_each_relaxation_energy_from_ions_beyond_the_cell_eV": 0.09, "states": [{"charge": 0, "net_spin_μB": 0, "structure_in_HSE06": "One Ge lies on a 4-fold site of Si, with 4 C at 1.94 to 1.98 Å. One Be lies on a 4-fold site of Si, with 4 C at 1.77 to 2.15 Å. Those two atoms are 3.06 Å apart.", "relaxation_energy_eV": {"HSE06": 0.25, "DD-r²SCAN": 0.3, "HISS": 0.48}, "phonon_energy_meV": {"HSE06": 45, "DD-r²SCAN": 46, "HISS": 50}, "Huang_Rhys_factor": {"HSE06": 4.4, "DD-r²SCAN": 5.3, "HISS": 8.6}}, {"charge": -1, "net_spin_μB": 1, "structure_in_HSE06": "One Ge lies on a 4-fold site of Si, with 4 C at 1.94 to 1.97 Å. One Be lies on a 4-fold site of Si, with 4 C at 1.81 to 2.26 Å. Those two atoms are 2.87 Å apart.", "relaxation_energy_eV": {"r²SCAN": 0.13}, "phonon_energy_meV": {"HSE06": 72, "DD-r²SCAN": 73, "HISS": 76}, "Huang_Rhys_factor": {"HSE06": 5.7, "DD-r²SCAN": 6.7, "HISS": 9.1}}], "electron_capture": {"reaction": "Be_Si–Ge_Si(0) + e⁻ → Be_Si–Ge_Si(-1)", "centre": "neutral", "energy_released_eV": {"HSE06": 2.78, "DD-r²SCAN": 3.0, "HISS": 3.1, "r²SCAN": 2.44}, "barrier_rests_on_an_extended_curve_in": "HSE06, DD-r²SCAN and HISS", "barrier_on_the_curves_eV": {"HSE06": "over 2.4"}, "Marcus's_barrier_eV": {"HSE06": "over 2.5", "DD-r²SCAN": "over 2.5", "HISS": "over 2.5"}, "emitted_light_eV": {"HSE06": 2.34, "DD-r²SCAN": 2.48, "HISS": 2.37, "r²SCAN": 2.31}, "absorbed_light_that_frees_the_carrier_eV": {"HSE06": 3.04, "DD-r²SCAN": 3.3, "HISS": 3.58}, "doubts_on_the_cross_section": "The coupling was taken at a minimum beyond the stretch over which the curves follow one orbital, so it may be another orbital's.", "direct_multiphonon_cross_section_at_300_K_cm²": {"DD-r²SCAN": "under 1e-24", "HISS": "under 1e-24"}, "in_HSE06": {"coupling_eV_per_u½Å": 0.0093, "coupling_taken_at": "Be_Si–Ge_Si(-1)", "Sommerfeld_factor_at_300_K": 1.0}}, "hole_capture": {"reaction": "Be_Si–Ge_Si(-1) + h⁺ → Be_Si–Ge_Si(0)", "centre": "attractive", "energy_released_eV": {"HSE06": 0.36, "DD-r²SCAN": 0.5, "HISS": 0.58, "r²SCAN": 0.17}, "barrier_rests_on_an_extended_curve_in": "HSE06, DD-r²SCAN and HISS", "barrier_on_the_curves_eV": {"HSE06": 0.0, "DD-r²SCAN": 0.03, "HISS": 0.0}, "Marcus's_barrier_eV": {"HSE06": 0.0, "DD-r²SCAN": 0.01, "HISS": 0.0}, "emitted_light_eV": {"HSE06": 0.1, "DD-r²SCAN": 0.2, "HISS": 0.1}, "absorbed_light_that_frees_the_carrier_eV": {"HSE06": 0.8, "DD-r²SCAN": 1.03, "HISS": 1.31, "r²SCAN": 0.3}, "no_cross_section": "No usable electron–phonon coupling was obtained."}, "agreement_between_methods": {"the_level_lies": {"in the gap's lower half": "HSE06, DD-r²SCAN, HISS and r²SCAN"}, "the_lower_barrier_on_the_curves_is": {"the hole's": "DD-r²SCAN and HISS"}, "the_electron's_capture_is": {"inverted": "HSE06, DD-r²SCAN and HISS"}, "the_hole's_capture_is": {"inverted": "HSE06, DD-r²SCAN and HISS"}, "range_of_λ_among_the_hybrids_as_percent_of_its_mean": 57}, "atoms_in_HSE06": {"orbital_that_takes_the_carrier": "By Löwdin's projections at x = 0.5 and one k-point, which can make like atoms differ, it has 40% on C4 (mostly p), 7% on C6 (mostly p) and 5% on C7 (mostly p), and 7% on the half of the atoms that is furthest from the defect.", "bonds_and_near_distances_that_change_most_Å_from_0_to_-1": ["C4–Be1 2.101 → 1.813", "C7–Be1 2.145 → 2.258", "C1–Be1 1.770 → 1.830", "C2–Be1 1.772 → 1.826", "C2–Si1 1.869 → 1.846", "Si2–C7 1.878 → 1.857"], "columns": "atom | place at x = 0, in Å from the defect's middle | move to x = 1, in Å | moments at x = 0 and 1, in μB | Bader charges likewise", "nearest_atoms": ["Ge1 | 0.83 -1.28 -0.06 | 0.02 0.04 -0.02 | 0.02 0.01 | 1.58 1.57", "Be1 | -0.83 1.28 0.06 | 0.14 -0.10 -0.05 | 0.00 0.05 | 1.64 1.65", "C1 | -0.68 1.38 1.82 | -0.01 -0.01 0.01 | 0.00 0.03 | -2.85 -2.87", "C2 | -2.21 0.49 -0.71 | -0.01 0.00 0.01 | 0.00 0.03 | -2.85 -2.87", "C3 | -0.74 -2.21 -0.73 | 0.00 0.00 0.00 | 0.00 0.00 | -2.54 -2.56", "C4 | 0.95 0.52 -0.77 | -0.09 0.06 0.04 | 0.38 0.05 | -2.11 -2.52", "C5 | 0.85 -1.28 1.89 | 0.00 0.00 -0.01 | 0.00 0.00 | -2.54 -2.56", "C6 | 2.45 -2.20 -0.73 | 0.00 0.00 0.00 | 0.04 0.02 | -2.52 -2.57", "C7 | -0.67 3.26 -0.75 | -0.01 0.04 -0.01 | -0.38 0.46 | -2.39 -2.37", "Si1 | -3.74 1.37 -0.08 | 0.01 -0.01 0.00 | 0.01 0.00 | 2.85 2.85", "Si2 | -2.24 4.02 -0.06 | 0.00 0.01 0.00 | -0.03 0.04 | 2.85 2.86", "Si3 | 0.84 0.51 -2.63 | 0.01 0.00 0.06 | 0.03 0.00 | 2.87 2.87"]}, "curves_in_HSE06": {"columns": "x | Q in u½Å | the cell's energy in eV above its own minimum, of Be_Si–Ge_Si(0) | of Be_Si–Ge_Si(-1). Brackets mark a point that the curve leaves out, as one charge's electrons are changing their state there or before it, and a dash one that wasn't obtained.", "points": ["-3.68 | -3.50 | 2.768 | (4.216)", "-2.62 | -2.50 | 1.331 | (2.316)", "-0.81 | -0.77 | 0.148 | (0.646)", "0.00 | 0.00 | 0.000 | (0.352)", "0.25 | 0.24 | 0.014 | 0.232", "0.50 | 0.48 | 0.053 | 0.116", "0.75 | 0.71 | (0.111) | 0.032", "1.00 | 0.95 | (0.166) | 0.000", "1.53 | 1.46 | (0.369) | 0.192", "1.92 | 1.83 | – | 0.648", "2.28 | 2.18 | – | 1.453", "2.62 | 2.50 | – | 2.663"]}, "host_crystal": {"primitive_cell_Å": ["3.0779 0.0000 0.0000", "-1.5390 2.6655 0.0000", "0.0000 0.0000 10.0772"], "supercell_matrix": [[0, 4, 0], [2, -1, -1], [-5, -2, 0]], "nearest_image_Å": 12.3, "means_over_directions_in_r²SCAN": {"optical_permittivity": 6.64, "static_permittivity": 10.0, "mean_longitudinal_optical_phonon_meV": 121}, "masses_of_one_band_and_valley_in_HSE06": {"electron": {"density_of_states": 0.35, "harmonic_mean": 0.34}, "hole": {"density_of_states": 1.6, "harmonic_mean": 0.68}}}, "notes_on_the_results": {"notes_with_values_in_HSE06_unless_they_name_another_method": ["In the search for starts Be_Si–Ge_Si(0) had another spin within 0.1 eV, so its spin is undecided.", "In r²SCAN the search's lowest Be_Si–Ge_Si(0) had a net spin of 2 μB, but that method's values here are at HSE06's spin.", "Be_Si–Ge_Si(0) has opposed moments, and may be a broken-symmetry stand-in for its true spin state.", "When the lowest Be_Si–Ge_Si(-1) was given a hole, it relaxed to a state 0.06 eV above the lowest Be_Si–Ge_Si(0).", "In HSE06, DD-r²SCAN and HISS Be_Si–Ge_Si(-1) changes its electronic state on the way to the conduction band, probably as its remaining hole hops to the carrier's atom. Its curve is extended from before that change.", "In HSE06, DD-r²SCAN and HISS the carrier changes its orbital on the defect between the minima. The curves keep to one orbital, so barriers beyond that change are less sure.", "In r²SCAN the two states didn't keep one localised orbital and their own minima along the line, so there are no curves."]}, "run_times": ["HSE06 relaxation and search for lower electronic states in our DFT code, 4 runs (160 atoms): 23 to 28 s each on one H100.", "HSE06 in our DFT code: both charges' relaxations, the points of both curves, and the searches for lower electronic states (160 atoms): 206 s on one H100.", "HSE06 relaxation of the perfect supercell, and band edges in the primitive cell, in our DFT code (160 atoms): 12 s on one H200.", "HSE06 electron–phonon couplings with the band edges in our DFT code (160 atoms): 119 s on one H100.", "DD-r²SCAN in our DFT code: both charges' relaxations, the points of both curves, and the searches for lower electronic states (160 atoms): 246 s on one H100.", "DD-r²SCAN relaxation of the perfect supercell, and band edges in the primitive cell, in our DFT code (160 atoms): 15 s on one H100.", "HISS in our DFT code: both charges' relaxations, the points of both curves, and the searches for lower electronic states (160 atoms): 301 s on one H100.", "HISS relaxation of the perfect supercell, and band edges in the primitive cell, in our DFT code (160 atoms): 33 s on one H200.", "r²SCAN in our DFT code: both charges' relaxations, the points of both curves, and the searches for lower electronic states (160 atoms): 950 s on 32 vCPUs (Intel Xeon 6975P-C).", "r²SCAN relaxation of the perfect supercell, and band edges in the primitive cell, in our DFT code (160 atoms): 17 s on 32 vCPUs (AMD EPYC)."]}